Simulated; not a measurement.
{"formula": "ZrTi5Sn3", "space_group": "P6_3/mcm", "property": "Mössbauer parameters", "of": {"nucleus": "119Sn"}, "method": {"name": "r²SCAN", "program": "dft", "known_error": "In our tests its isomer shifts missed 27 measured ones by 0.12 mm/s on average, and its splittings were typically a quarter off, and too large for tin(II)."}, "notes": ["The parameters are for atoms at rest. Velocities are for the γ ray of 23.87 keV. The splitting has the sign of eQVzz, for the excited level's tabulated quadrupole moment Q of −132 mb (Stone, IAEA, INDC(NDS)-0833, 2021).", "The hyperfine field rests on the calculated magnetic order, leaves out its orbital and dipolar parts, and isn't given as a value. At Sb in Pd₂MnSb it was 15% too large (Phys. Rev. C 13, OSTI 7362589).", "The isomer shift is against CaSnO₃ or SnO₂, from the density at the nucleus by a straight line that is fitted to the measured shifts of 27 sites. How well it ranks similar crystals hasn't been tested.", "Spin–orbit coupling is left out, which can move the gradients at and beside Sn. In our tests it moved some heavy elements' by next to nothing, and Bi's in Bi₂Se₃ by over half.", "The gradients are those of the magnetic state, whose order, uneven filling of the orbitals or slight distortion can give a site a gradient or an asymmetry that the structure's symmetry forbids.", "Where the asymmetry is near 1, the signs and Vzz's axis say little.", "A range runs over a site's atoms, which the magnetic state makes differ.", "The remaining notes are on the crystal's structure and ground state.", "r²SCAN can give a metal moments that are too large, or that the real one lacks, and can choose the wrong order."], "caution": "The crystal's structure or ground state is in some doubt; see the notes after the results.", "values": {"sites": {"Sn": {"isomer_shift_mm_per_s": 1.6, "quadrupole_splitting_mm_per_s": {"from": 0.43, "to": 0.46}, "Vzz_1e21_V_per_m2": {"from": -5.07, "to": -4.85}, "asymmetry": {"from": 0.45, "to": 0.97}, "Vzz_axis": "at right angles to c (towards a neighbouring Ti)", "contact_hyperfine_field_T": null}}}, "structure": {"cell": {"a": 8.298, "c": 5.711}, "sites": [["Zr", "2b", 0, 0, 0], ["Ti", "4d", "1/3", "2/3", 0], ["Ti", "6g", 0.3349, 0, 0.25], ["Sn", "6g", 0.663, 0, 0.25]], "relaxed_in": "r²SCAN", "starting_structure": "a calculated one from the Alexandria database"}, "ground_state": {"method": "r²SCAN", "program": "dft", "energy_above_hull_meV_per_atom": 34, "magnetic_order": "antiferromagnetic"}, "notes_on_the_results": {"notes": ["At Sn the calculation gives a contact hyperfine field of size 0.0 to 3.8 T.", "By Löwdin's projections, Sn's valence shell holds 1.36 s and 3.31 p electrons, of which the p orbital along the axis of Vzz holds 1.12 electrons, and the two across it 1.10 each on average. These counts move charge from anions to cations, so they compare only between sites with like neighbours, and to about 0.03 electron. In our tests an imbalance of under 0.2 electron followed the gradient poorly. In a few test crystals an s electron was worth about +3.6 mm/s of shift, and a p electron −0.4.", "The remaining notes are on the crystal's structure and ground state.", "In its magnetic order, a distortion shifts atoms by up to 0.02 Å, which is averaged out in the structure that is given."]}, "run_times": {"this_property": ["r²SCAN single point with electric field gradients, 2 runs (36 atoms, spin-polarised): 2.9 min (100 k-points) and 3.7 min (245 k-points) on 16 vCPUs (Intel Xeon).", "r²SCAN single point (36 atoms, 180 k-points, spin-polarised): 1.7 min on 16 vCPUs (AMD EPYC).", "Together these used 2.2 vCPU-hours."]}}